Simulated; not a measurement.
{"formula": "Y6MnBi2", "space_group": "P-62m", "property": "Bader charges", "method": {"name": "r²SCAN+rVV10, with Bader's analysis of the density", "program": "our DFT code", "known_error": "In our tests on over 100 crystals, our DFT code's and VASP's mean charges of an element differed by 0.01 e in the median, and by about 0.3 e at most, in perchlorates, where our DFT code's match a calculation with all the electrons."}, "notes": ["Sites are numbered by element in the order of the structure's list, and are given only where an element's atoms differ by 0.05 e or more.", "A Bader charge is not an oxidation state: in a salt it's usually smaller, and in an alloy it also counts how the atoms share the space.", "Our own script averages the atoms' charges, and gives any maximum of the density on a bond between two like atoms of a non-metal or metalloid to those atoms.", "Electrons between the atoms, as in an electride, count as an atom's unless the density has a maximum there.", "The values leave out spin–orbit coupling.", "The remaining notes are on the crystal's structure and ground state.", "r²SCAN+rVV10 can give a metal moments that are too large, or that the real one lacks, and can choose the wrong order."], "values": {"mean_charges_e": {"Y": 1.19, "Mn": -2.9, "Bi": -2.11}, "charges_of_unlike_sites_e": {"Y1": 1.26, "Y2": 1.11}, "mean_basin_volumes_Å3": {"Y": 21.3, "Mn": 41.0, "Bi": 45.4}}, "structure": {"cell": {"a": 8.248, "c": 4.405}, "sites": [["Y", "3f", 0.4025, 0, 0], ["Y", "3g", 0.7614, 0, 0.5], ["Mn", "1a", 0, 0, 0], ["Bi", "2d", "1/3", "2/3", 0.5]], "relaxed_in": "r²SCAN+rVV10", "starting_structure": "a calculated one from the Materials Project"}, "ground_state": {"method": "r²SCAN+rVV10", "program": "our DFT code", "energy_above_hull_meV_per_atom": 0, "magnetic_order": "ferrimagnetic"}, "run_times": {"this_property": ["Our DFT code, r²SCAN+rVV10 single point with Bader charges (9 atoms, 396 k-points, spin-polarised): 43 s on 16 vCPUs (AMD EPYC)."]}}